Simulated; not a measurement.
{"molecule": "N2H4", "what": "How hydrazine ionises, takes up an electron and breaks into ions, in the gas", "formula": "H4N2", "smiles": "NN", "about": "Each species is calculated as one molecule in vacuum, in its lowest form found. Molecules are chosen to fill series, and some have never been made.", "series": ["The ions of hydrazines, in the gas", "The ions of N2Hₙ, in the gas", "The ions of the hydrides E2H4 of groups 14 and 15, in the gas", "Ions by the loss of H from hydrazines, in the gas", "Ions by the loss of H from N2Hₙ, in the gas", "Ions by the loss of H from the hydrides E2H4 of groups 14 and 15, in the gas", "Ions by the loss of NH2 from hydrazines, in the gas"], "method": {"program": "PySCF 2.15.1, with density fitting. Our own code converges most of its orbitals, by direct minimisation, moves the atoms, and does some of its sums in a faster order.", "structures": "Relaxed in ωB97X-D3(BJ) and def2-TZVP (def2-SVP on C and H past 12 atoms), with core potentials beyond Kr, and with diffuse s and p functions for an anion. Differences of its forces gave the harmonic vibrations. Hirshfeld's charges and spins rest on spherical, spin-restricted Hartree–Fock atoms in their ground configurations, with fractional fillings.", "search": "A neutral's shapes, conformers and spins were searched with the learned potential OrbMol-v2, and then with DFT. Each ion was relaxed in its likely spins, first in def2-SVP, from the neutral's structure, from forms that the potential proposed and, with up to 8 atoms, from stretched and bent ones. It's the lowest form that any start reached, even if its bonds changed. Other isomers weren't searched for, and may lie lower.", "energies": "Differences of single points on those structures, with all electrons and scalar relativity (X2C), in x2c-TZVPPall with diffuse s, p and d functions (on H, x2c-TZVPall with a diffuse s). Each electronic state is the lowest found in ωB97X-D3(BJ), and the other methods start from it. Open shells are unrestricted, and so is a singlet where that was found to lower it. The main method is ωB97M-V, whose VV10 term is added after convergence, and B2GP-PLYP is a double hybrid. Each species has the spin that is lowest in ωB97M-V, unless all three other functionals put another lower. PBE0, and r²SCAN more so, tend to spread a hole or an extra electron too widely, which makes such ions too stable. An anion counts only if it holds its electron, in ωB97M-V and at its own structure, since the energy of one that doesn't depends on the basis.", "CCSD(T)": "On BHandHLYP's determinant of the same state, in x2c-QZVPPall with diffuse s to f functions (on H, x2c-TZVPPall with diffuse s and p). The empty orbitals are cut to the natural ones with fillings over about 10⁻⁴, and MP2 adds the rest. The valence is correlated, with the outer core of groups 1 to 12 and the filled d shell of groups 13 and 14. It isn't extrapolated to a complete basis.", "shared_terms": "Every method's value includes the same spin–orbit shift, from two-component X2C with Boettger's screening, in a split-valence basis, with 30% exact and 70% non-collinear Slater exchange, whose spin part is scaled where a transition metal's spin would otherwise change. In tests that scaling itself lowered a state by up to 0.14 eV (2% of an ionisation energy), and which states had it isn't recorded. The shift can also miss much of a degenerate level's lowering, which matters most in small radicals of heavy metals. Adiabatic values and thresholds are for 0 K, with the same unscaled zero-point energies. Vertical ones have none. An affinity is positive where the anion lies below the neutral.", "neutrals_whose_search_was_refined_in_PBE0-D3(BJ)_in_dft": ["NH2"]}, "checks_against_measurements": ["On 58 measured vertical ionisation energies of main-group molecules (all closed-shell, and mostly halides, hydrides and organics), ωB97M-V is off by a mean of 0.14 eV (1.3%), which passes the limit of 3% that was set beforehand, as do its trends. Its mean signed error is -0.7%, and its largest is 0.64 eV. Its differences between related molecules are 8% off, and 123 of the 123 that are clearly not zero have the right sign. The other methods' mean errors are PBE0-D3(BJ) 2.6% on 58, r²SCAN-D4 3.9% on 58, B2GP-PLYP-D3(BJ) 1.5% on 58, CCSD(T) 0.8% on 57.", "On 34 measured adiabatic ionisation energies of main-group molecules (mostly small hydrides, halides and alkyls, and none of Ga, In, Sn or Zn), ωB97M-V is off by a mean of 0.16 eV (1.6%), which passes the limit of 3% that was set beforehand, as do its trends. Its mean signed error is -1.5%, and its largest is 0.49 eV. Its differences between related molecules are 6% off, and 62 of the 63 that are clearly not zero have the right sign. The other methods' mean errors are PBE0-D3(BJ) 2.0% on 52, r²SCAN-D4 2.6% on 52, B2GP-PLYP-D3(BJ) 1.4% on 52, CCSD(T) 0.7% on 52. Cases that ωB97M-V was probably fitted to don't count for it.", "On 16 measured thresholds of dissociative ionisation (of halomethanes, three hydrides and three carbonyls), ωB97M-V is off by a mean of 0.25 eV (2.1%), which passes the limit of 3% that was set beforehand, as do its trends. Its mean signed error is -2.1%, and its largest is 0.86 eV. Its differences between related molecules are 8% off, and 20 of the 21 that are clearly not zero have the right sign. The other methods' mean errors are PBE0-D3(BJ) 0.8% on 16, r²SCAN-D4 2.1% on 16, B2GP-PLYP-D3(BJ) 4.0% on 16, CCSD(T) 1.0% on 14.", "Vertical affinities and the other thresholds have no check of their own."], "check_of_the_search": "120 of these molecules, of up to 25 atoms, were drawn at random and calculated again from other starts, with twice the search. Of 63 main-group ones, 59 kept their ionisation energies and adiabatic affinity within 0.05 eV (about 0.5% of an ionisation energy), and in 1 a value changed by over 0.2 eV or only one search found the ion. Of 57 with a transition metal, 54 kept their ionisation energies and adiabatic affinity within 0.05 eV (about 0.5% of an ionisation energy), and in none a value changed by over 0.2 eV or only one search found the ion.", "check_in_a_second_code": "Psi4 1.11 repeated ωB97M-V's single points for 56 small molecules drawn at random, from its own first guess and with no search for the electronic state. Of 99 adiabatic ionisation energies and affinities, 88 agree within 0.02 eV (about 0.2% of an ionisation energy, or 1% of an affinity), and 9 differ by over 0.1 eV. In 8 of those Psi4's total energies are the higher, as they would be if it stopped in a higher state. The median difference is 0.3 meV. ", "ionisation": {"vertical_ionisation_energy": {"eV": {"ωB97M-V": 10.07, "PBE0-D3(BJ)": 9.96, "r²SCAN-D4": 9.84, "B2GP-PLYP-D3(BJ)": 10.08, "CCSD(T)": 10.18}, "agreement": "They agree on its sign, and span 0.34 eV (3% of ωB97M-V's).", "of_which_eV": {"spin–orbit": 0.0}}, "adiabatic_ionisation_energy": {"eV": {"ωB97M-V": 7.85, "PBE0-D3(BJ)": 7.72, "r²SCAN-D4": 7.67, "B2GP-PLYP-D3(BJ)": 7.83, "CCSD(T)": 7.99}, "agreement": "They agree on its sign, and span 0.32 eV (4% of ωB97M-V's).", "of_which_eV": {"zero-point": -0.06, "spin–orbit": 0.0}}, "the_ion's_relaxation_from_the_neutral's_structure_in_ωB97M-V_eV": -2.16, "the_orbital_that_is_emptied_in_ωB97M-V": {"percent_on": {"N 2p": 88, "H 1s": 6, "N 2s": 6}, "rms_radius_Å": 1.3, "without_that_electron_it_is_a": "doublet"}}, "attachment": {"notes": ["At the neutral's structure, N2H4⁻ isn't bound in these calculations, so no vertical affinity is given.", "No form of N2H4⁻ was found that holds its electron and lies less than 1 eV above N2H4, in ωB97X-D3(BJ) and without zero-point energy."]}, "breaking": {"a_threshold_is": "The least energy that an electron has to bring, for two parts at rest in their lowest forms. An ion can appear later than that, since no barrier or rate of breaking is calculated, and attachment happens only at the molecule's resonances, which aren't calculated either. A negative threshold means that the step gives out energy. To break a bond into neutrals or an ion pair, an electron usually has to excite the molecule first, which can take several eV more than the energy given. Only the breaks that are listed were calculated, and another, such as one within a ligand or the loss of H2 or HX, may need less.", "breaks": [{"parts": [{"species": "N2H3", "name": "hydrazinyl radical", "spins": {"N2H3": "doublet"}, "notes": ["Its ions weren't calculated here."]}, {"species": "H", "name": "hydrogen atom", "spins": {"H": "doublet", "H⁺": "singlet", "H⁻": "singlet"}, "in_ωB97M-V_eV": {"adiabatic ionisation energy": 13.45, "adiabatic electron affinity": 0.76}}], "thresholds": [{"bond dissociation energy at 0 K": "N2H4 → N2H3 + H", "eV": {"ωB97M-V": 3.42, "PBE0-D3(BJ)": 3.27, "r²SCAN-D4": 3.21, "B2GP-PLYP-D3(BJ)": 3.36, "CCSD(T)": 3.46}, "agreement": "They agree on its sign, and span 0.25 eV (7% of ωB97M-V's).", "of_which_eV": {"zero-point": -0.38, "spin–orbit": 0.0}}, {"dissociative ionisation": "e⁻ + N2H4 → N2H3 + H⁺ + 2 e⁻", "eV": {"ωB97M-V": 16.88, "PBE0-D3(BJ)": 16.91, "r²SCAN-D4": 16.82, "B2GP-PLYP-D3(BJ)": 16.93, "CCSD(T)": 17.07}, "agreement": "They agree on its sign, and span 0.25 eV (1% of ωB97M-V's).", "of_which_eV": {"zero-point": -0.38, "spin–orbit": 0.0}, "dissociation_energy_of_N2H4⁺_into_these_in_ωB97M-V_eV": 9.02}, {"dissociative attachment": "e⁻ + N2H4 → N2H3 + H⁻", "eV": {"ωB97M-V": 2.66, "PBE0-D3(BJ)": 2.69, "r²SCAN-D4": 2.53, "B2GP-PLYP-D3(BJ)": 2.85, "CCSD(T)": 2.74}, "agreement": "They agree on its sign, and span 0.32 eV (12% of ωB97M-V's).", "of_which_eV": {"zero-point": -0.38, "spin–orbit": 0.0}}]}, {"parts": [{"species": "NH2", "name": "amino radical", "spins": {"NH2": "doublet", "NH2⁺": "triplet", "NH2⁻": "singlet"}, "in_ωB97M-V_eV": {"adiabatic ionisation energy": 11.11, "adiabatic electron affinity": 0.67}}], "thresholds": [{"bond dissociation energy at 0 K": "N2H4 → NH2 + NH2", "eV": {"ωB97M-V": 2.78, "PBE0-D3(BJ)": 2.71, "r²SCAN-D4": 2.44, "B2GP-PLYP-D3(BJ)": 2.63, "CCSD(T)": 2.68}, "agreement": "They agree on its sign, and span 0.34 eV (12% of ωB97M-V's).", "of_which_eV": {"zero-point": -0.42, "spin–orbit": 0.0}}, {"dissociative ionisation": "e⁻ + N2H4 → NH2⁺ + NH2 + 2 e⁻", "eV": {"ωB97M-V": 13.89, "PBE0-D3(BJ)": 13.8, "r²SCAN-D4": 13.52, "B2GP-PLYP-D3(BJ)": 13.71, "CCSD(T)": 13.81}, "agreement": "They agree on its sign, and span 0.37 eV (3% of ωB97M-V's).", "of_which_eV": {"zero-point": -0.49, "spin–orbit": 0.0}, "dissociation_energy_of_N2H4⁺_into_these_in_ωB97M-V_eV": 6.03}, {"dissociative attachment": "e⁻ + N2H4 → NH2⁻ + NH2", "eV": {"ωB97M-V": 2.11, "PBE0-D3(BJ)": 2.17, "r²SCAN-D4": 1.91, "B2GP-PLYP-D3(BJ)": 1.98, "CCSD(T)": 1.96}, "agreement": "They agree on its sign, and span 0.26 eV (12% of ωB97M-V's).", "of_which_eV": {"zero-point": -0.44, "spin–orbit": 0.0}}, {"ion pair": "e⁻ + N2H4 → NH2⁺ + NH2⁻ + e⁻", "eV": {"ωB97M-V": 13.22, "PBE0-D3(BJ)": 13.26, "r²SCAN-D4": 12.99, "B2GP-PLYP-D3(BJ)": 13.06, "CCSD(T)": 13.09}, "agreement": "They agree on its sign, and span 0.27 eV (2% of ωB97M-V's).", "of_which_eV": {"zero-point": -0.5, "spin–orbit": 0.0}}]}], "notes": ["Some or all of the channels that give an ion of N2H3 are missing here, and they may need much less than those given."]}, "structures": [{"species": "N2H4", "spin": "singlet", "starts_relaxed": {"by the learned potential": 24, "by DFT": 3}, "in_ωB97X-D3(BJ)": {"parts": [{"part": "NH2", "count": 1, "distances_Å": {"N–H": [1.011, 1.015]}, "Hirshfeld_charge_e": 0.0}, {"part": "NH2", "count": 1, "distances_Å": {"N–N": 1.426, "N–H": [1.011, 1.015]}, "Hirshfeld_charge_e": 0.0}], "zero_point_energy_eV": 1.468, "harmonic_wavenumbers_cm⁻¹": "452 832 981 1145 1311 1341 1688 1702 3504 3512 3604 3608", "atoms_Å": "N 0.000 0.000 0.000; N -1.334 -0.004 -0.502; H 0.267 0.905 0.374; H 0.622 -0.225 -0.765; H -1.620 0.909 -0.840; H -1.951 -0.272 0.254"}}, {"species": "N2H4⁺", "spin": "doublet", "⟨S²⟩_in_ωB97M-V": 0.75, "starts_relaxed": {"by the learned potential": 22, "by DFT": 7}, "in_ωB97X-D3(BJ)": {"parts": [{"part": "NH2", "count": 1, "distances_Å": {"N–H": [1.013, 1.013]}, "Hirshfeld_charge_e": 0.5, "Hirshfeld_spin": 0.5}, {"part": "NH2", "count": 1, "distances_Å": {"N–N": 1.305, "N–H": [1.013, 1.013]}, "Hirshfeld_charge_e": 0.5, "Hirshfeld_spin": 0.5}], "zero_point_energy_eV": 1.411, "harmonic_wavenumbers_cm⁻¹": "49 449 573 1036 1404 1459 1628 1719 3535 3559 3667 3684", "atoms_Å": "N 0.000 0.000 0.000; N -1.221 -0.239 -0.395; H 0.314 0.958 0.096; H 0.617 -0.776 0.208; H -1.838 0.537 -0.603; H -1.535 -1.197 -0.491"}}], "run_times": ["search over shapes, conformers and spins, with the learned potential OrbMol-v2, 2 runs (5 to 6 atoms): 17 s each on 4 vCPUs (AMD EPYC).", "ωB97X-D3(BJ) relaxations of a neutral species, with its vibrations, and its single points in four functionals and with spin–orbit coupling, and its ions at that structure, its Hartree–Fock orbitals and its dipole in small fields, in PySCF, 3 runs (1 to 6 atoms): 6 to 68 s each on 4 vCPUs (AMD EPYC).", "CCSD(T) in a quadruple-zeta basis, in PySCF, 9 runs (1 to 6 atoms): 4 to 28 s each on 4 vCPUs (AMD EPYC).", "search over the ions' shapes, conformers and spins, with the learned potential OrbMol-v2, 2 runs (3 to 6 atoms): 16 to 20 s each on 4 vCPUs (AMD EPYC).", "ωB97X-D3(BJ) relaxations of a cation, with its vibrations, and its single points in four functionals and with spin–orbit coupling, in PySCF, 3 runs (1 to 6 atoms): 4 to 102 s each on 4 vCPUs (AMD EPYC).", "ωB97X-D3(BJ) relaxations of an anion, in PySCF (6 atoms): 43 s on 4 vCPUs (AMD EPYC).", "ωB97X-D3(BJ) relaxations of a neutral species, with its vibrations, and its single points in four functionals and with spin–orbit coupling, in PySCF (5 atoms): 61 s on 4 vCPUs (AMD EPYC).", "ωB97X-D3(BJ) relaxations of an anion, with its vibrations, and its single points in four functionals and with spin–orbit coupling, in PySCF, 2 runs (1 to 3 atoms): 4 to 26 s each on 4 vCPUs (AMD EPYC)."]}